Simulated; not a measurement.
{"material": "amorphous Hf₀.₉Al₀.₁O₁.₉₅ on GaN", "family": "amorphous insulators on GaN and silicon carbide", "design": {"channel": "GaN", "host": "Hf", "guest": "Al", "share": 0.1, "nitrogen": 0}, "what": "one cell of amorphous Hf₀.₉Al₀.₁O₁.₉₅", "formula": "Al4Hf31O68", "method": "Quenched from the melt with the learned potential PET-MAD, which also gave the vibrations, and relaxed with its cell in r²SCAN (our DFT code). The gap with vibrations is from one snapshot, so its difference from the gap at rest is noisy. A gap is at Γ. It passes over one filled level for every 20 anions, and up to as many empty ones that are spread over fewer than ten atoms. The optical permittivity is from r²SCAN in VASP.", "check_against_measurements": {"summary": "Barriers for holes were compared with 18 photoemission values from three groups, mostly of simple oxides on GaN. A change of insulator within one group's values was 0.63 eV off, against 1.03 eV for predicting no change, but among the metal oxides alone it was hardly better than predicting no change. Barriers for electrons failed the same check (1.6 eV off, no better than no change), and oxynitrides, the interface's own dipole and the other properties are unchecked.", "properties": {"barrier for holes": {"bar": "missed, with an error in a change of 0.63 eV, where 0.5 was allowed and predicting no change gives 1.03", "least_change_taken_as_resolved": "0.65 eV"}}, "failed": {"barrier for electrons": "an error in a change of 1.63 eV, against a bar of 0.50 and 1.60 for predicting no change"}}, "known_limit": "Against 12 measured cases on GaN and SiC, ten of this method's conduction edges were within about 0.8 eV, as often high as low. MgO's was about 3 eV too low, and that of an oxide of Al and Ti 1.5 eV too high. So a change in the barrier for electrons between insulators was no better than predicting none.", "caveats": ["By our own rule, a cell is partly crystallised if its cations' strongest Bragg peak is over half a perfect crystal's. Glassy ones have 0.15 to 0.4 of it, and some lie between.", "The hybrid's gaps of these glasses can miss those of real films by about 2 eV either way. Silica's is 9.9 eV against a measured 8.9 (Afanas'ev and Stesmans, 2000), and MgO's barriers on GaN are 2.3 eV for holes and 0.1 for electrons, against a measured 1.2 and 2.8 (Supardan and colleagues, 2019)."], "quench_ps": 13.8, "partly_crystallised": false, "density_g_cm3": 8.36, "optical_permittivity_zz": 3.941, "gap_ev": {"r2scan": 4.482, "hse06": 5.574, "dielectric_dependent_pbe0": 6.365, "dielectric_dependent_pbe0_with_vibrations": 5.852}, "cations": {"Al": {"anions_around": 4.5, "median_bond_angstrom": 1.798}, "Hf": {"anions_around": 6.258, "median_bond_angstrom": 2.099}}, "largest_force_left_ev_angstrom": 0.03, "structure_from_learned_potential": {"lattice_angstrom": [[11.001, 0.0, 0.0], [0.0, 11.001, 0.0], [0.0, 0.0, 11.001]], "sites_fractional": [["Al", 0.454, 0.604, 0.7594], ["Hf", 0.9409, 0.3772, 0.2765], ["O", 0.7146, 0.5942, 0.8305], ["O", 0.8869, 0.5205, 0.1633], ["O", 0.3893, 0.0822, 0.1638], ["O", 0.5846, 0.9384, 0.7802], ["O", 0.6204, 0.4276, 0.5266], ["Hf", 0.283, 0.1549, 0.57], ["O", 0.275, 0.3036, 0.8894], ["O", 0.4117, 0.32, 0.1066], ["Al", 0.7361, 0.8273, 0.0999], ["O", 0.306, 0.0605, 0.7306], ["Hf", 0.9839, 0.465, 0.5649], ["O", 0.5554, 0.7374, 0.4415], ["Hf", 0.9692, 0.1359, 0.5334], ["Hf", 0.0485, 0.7981, 0.0431], ["Hf", 0.4417, 0.111, 0.3347], ["O", 0.6879, 0.6867, 0.0297], ["O", 0.4688, 0.5427, 0.0233], ["O", 0.7098, 0.3727, 0.8619], ["Hf", 0.4059, 0.8981, 0.1345], ["O", 0.7093, 0.7373, 0.2506], ["Hf", 0.1126, 0.0067, 0.7929], ["O", 0.694, 0.9723, 0.5393], ["O", 0.9302, 0.2118, 0.1728], ["Hf", 0.9295, 0.7738, 0.6098], ["O", 0.9866, 0.1583, 0.8935], ["O", 0.8928, 0.7982, 0.1416], ["O", 0.1227, 0.5762, 0.5107], ["O", 0.9089, 0.5204, 0.393], ["O", 0.5269, 0.9417, 0.3239], ["Al", 0.6376, 0.3682, 0.3758], ["O", 0.2876, 0.2057, 0.3782], ["Hf", 0.8063, 0.5238, 0.9802], ["O", 0.5901, 0.9071, 0.1015], ["Hf", 0.6164, 0.0493, 0.9707], ["Hf", 0.4145, 0.8518, 0.4474], ["O", 0.8515, 0.595, 0.6103], ["O", 0.348, 0.3044, 0.6192], ["O", 0.4049, 0.0353, 0.5031], ["O", 0.8661, 0.7888, 0.4315], ["Hf", 0.2055, 0.5772, 0.3459], ["Hf", 0.6634, 0.7686, 0.8514], ["O", 0.0734, 0.9571, 0.1614], ["O", 0.2553, 0.8128, 0.057], ["O", 0.0319, 0.0373, 0.4016], ["Hf", 0.0549, 0.1156, 0.0637], ["O", 0.5821, 0.5112, 0.3197], ["O", 0.4374, 0.718, 0.1723], ["O", 0.5067, 0.199, 0.9246], ["O", 0.9517, 0.9577, 0.6648], ["O", 0.3487, 0.571, 0.6372], ["Hf", 0.2168, 0.7144, 0.6228], ["O", 0.273, 0.5264, 0.1757], ["Hf", 0.5797, 0.6033, 0.1615], ["Hf", 0.0612, 0.5614, 0.861], ["O", 0.7812, 0.8072, 0.714], ["O", 0.0171, 0.9153, 0.9179], ["O", 0.5415, 0.2491, 0.3462], ["Hf", 0.7114, 0.4911, 0.6807], ["O", 0.9807, 0.3041, 0.4641], ["O", 0.2639, 0.5759, 0.854], ["Hf", 0.3074, 0.6343, 0.0353], ["O", 0.2911, 0.9087, 0.3109], ["O", 0.6667, 0.4494, 0.0838], ["O", 0.1216, 0.6263, 0.0225], ["O", 0.4226, 0.9821, 0.9602], ["O", 0.9249, 0.6641, 0.9333], ["Hf", 0.1119, 0.894, 0.3356], ["Hf", 0.3944, 0.9112, 0.7861], ["Hf", 0.7574, 0.9953, 0.7048], ["O", 0.1865, 0.2267, 0.1246], ["O", 0.7491, 0.8993, 0.9496], ["O", 0.685, 0.1529, 0.0964], ["O", 0.3169, 0.6949, 0.4368], ["O", 0.775, 0.0196, 0.2934], ["O", 0.1061, 0.4386, 0.7131], ["O", 0.8317, 0.1583, 0.6488], ["O", 0.0755, 0.7147, 0.278], ["O", 0.1105, 0.1439, 0.6413], ["O", 0.119, 0.4123, 0.2949], ["Hf", 0.2883, 0.4087, 0.7517], ["Hf", 0.3372, 0.1724, 0.9989], ["Al", 0.7784, 0.1623, 0.2212], ["Hf", 0.8531, 0.259, 0.8169], ["O", 0.7348, 0.119, 0.8451], ["O", 0.1113, 0.8243, 0.5178], ["O", 0.0536, 0.6824, 0.7151], ["O", 0.3808, 0.8184, 0.624], ["O", 0.4754, 0.4504, 0.8058], ["O", 0.3482, 0.464, 0.3874], ["Hf", 0.8877, 0.6705, 0.283], ["Hf", 0.7, 0.887, 0.3838], ["O", 0.861, 0.3786, 0.6748], ["O", 0.4719, 0.736, 0.8514], ["Hf", 0.2881, 0.3428, 0.2402], ["O", 0.5725, 0.6176, 0.6491], ["Hf", 0.5398, 0.3774, 0.967], ["Hf", 0.4863, 0.5692, 0.4834], ["O", 0.1949, 0.0653, 0.9486], ["O", 0.943, 0.422, 0.9098], ["O", 0.7706, 0.3006, 0.3151], ["O", 0.2132, 0.8491, 0.7735]]}, "structure_after_r2scan": {"lattice_angstrom": [[10.897, 0.054, -0.37], [0.054, 11.085, -0.039], [-0.37, -0.039, 11.077]], "sites_fractional": [["Al", 0.4802, 0.5992, 0.76], ["Hf", 0.9438, 0.3841, 0.2726], ["O", 0.6555, 0.5789, 0.8195], ["O", 0.8843, 0.5212, 0.1546], ["O", 0.3781, 0.0739, 0.1744], ["O", 0.5912, 0.9409, 0.7845], ["O", 0.6353, 0.4287, 0.5074], ["Hf", 0.2473, 0.1455, 0.5603], ["O", 0.3267, 0.3033, 0.8929], ["O", 0.4173, 0.3211, 0.1231], ["Al", 0.7431, 0.8142, 0.0966], ["O", 0.2996, 0.0614, 0.7262], ["Hf", 0.9812, 0.4577, 0.5608], ["O", 0.574, 0.7443, 0.4267], ["Hf", 0.9445, 0.1217, 0.517], ["Hf", 0.0601, 0.8308, 0.0492], ["Hf", 0.4381, 0.1163, 0.3456], ["O", 0.6914, 0.6762, 0.024], ["O", 0.4486, 0.5439, 0.0133], ["O", 0.7089, 0.3651, 0.8507], ["Hf", 0.4209, 0.8969, 0.1398], ["O", 0.716, 0.7344, 0.242], ["Hf", 0.1219, 0.0208, 0.7989], ["O", 0.6497, 0.9545, 0.5299], ["O", 0.9518, 0.2136, 0.189], ["Hf", 0.9256, 0.7708, 0.604], ["O", 0.9922, 0.1672, 0.8943], ["O", 0.9032, 0.8003, 0.1408], ["O", 0.1228, 0.5772, 0.5187], ["O", 0.909, 0.5232, 0.3882], ["O", 0.5241, 0.9453, 0.3169], ["Al", 0.6458, 0.3631, 0.3616], ["O", 0.2921, 0.2203, 0.3694], ["Hf", 0.7907, 0.5079, 0.9675], ["O", 0.6043, 0.9012, 0.1079], ["Hf", 0.6386, 0.039, 0.9727], ["Hf", 0.4297, 0.8569, 0.4594], ["O", 0.8473, 0.5932, 0.6058], ["O", 0.2802, 0.3065, 0.6138], ["O", 0.3941, 0.0413, 0.5029], ["O", 0.8614, 0.785, 0.4253], ["Hf", 0.2049, 0.583, 0.3635], ["Hf", 0.6843, 0.7617, 0.8442], ["O", 0.0764, 0.9767, 0.1733], ["O", 0.2547, 0.8203, 0.0642], ["O", 0.1046, 0.0609, 0.4363], ["Hf", 0.0598, 0.1317, 0.0649], ["O", 0.5916, 0.5053, 0.299], ["O", 0.441, 0.7142, 0.1707], ["O", 0.5325, 0.1922, 0.9623], ["O", 0.9212, 0.9563, 0.6242], ["O", 0.3228, 0.5904, 0.6962], ["Hf", 0.2173, 0.7281, 0.6347], ["O", 0.2556, 0.5368, 0.1843], ["Hf", 0.5794, 0.5991, 0.1425], ["Hf", 0.0386, 0.5636, 0.8568], ["O", 0.7772, 0.8089, 0.7027], ["O", 0.0166, 0.925, 0.9091], ["O", 0.5604, 0.2347, 0.356], ["Hf", 0.7108, 0.4907, 0.6675], ["O", 0.9738, 0.2972, 0.4644], ["O", 0.2238, 0.5321, 0.8988], ["Hf", 0.2854, 0.6328, 0.0451], ["O", 0.2938, 0.8933, 0.3243], ["O", 0.6536, 0.4425, 0.0681], ["O", 0.0894, 0.658, 0.0138], ["O", 0.4332, 0.983, 0.9668], ["O", 0.8698, 0.6456, 0.8812], ["Hf", 0.1204, 0.9047, 0.3472], ["Hf", 0.4019, 0.9136, 0.7914], ["Hf", 0.7431, 0.9959, 0.687], ["O", 0.1903, 0.2448, 0.1137], ["O", 0.76, 0.8864, 0.9549], ["O", 0.7383, 0.1012, 0.111], ["O", 0.3375, 0.6899, 0.4505], ["O", 0.8251, 0.0474, 0.3634], ["O", 0.0892, 0.4447, 0.7176], ["O", 0.8145, 0.1585, 0.6356], ["O", 0.0829, 0.7199, 0.2901], ["O", 0.0827, 0.1364, 0.6537], ["O", 0.1209, 0.4188, 0.3078], ["Hf", 0.2782, 0.4156, 0.7569], ["Hf", 0.352, 0.1704, 0.0151], ["Al", 0.8088, 0.1549, 0.2411], ["Hf", 0.8507, 0.2555, 0.8056], ["O", 0.7452, 0.1094, 0.8411], ["O", 0.1026, 0.8251, 0.5173], ["O", 0.0551, 0.6936, 0.7195], ["O", 0.3794, 0.8327, 0.6257], ["O", 0.4703, 0.4406, 0.7875], ["O", 0.3596, 0.4684, 0.3864], ["Hf", 0.8965, 0.6703, 0.2763], ["Hf", 0.6991, 0.8823, 0.3778], ["O", 0.8575, 0.3774, 0.6674], ["O", 0.4869, 0.7419, 0.8384], ["Hf", 0.2876, 0.3528, 0.2409], ["O", 0.5533, 0.6037, 0.6211], ["Hf", 0.5173, 0.3741, 0.9536], ["Hf", 0.5034, 0.5732, 0.4482], ["O", 0.2025, 0.0722, 0.9566], ["O", 0.9396, 0.4167, 0.9151], ["O", 0.7757, 0.3036, 0.298], ["O", 0.22, 0.8542, 0.7831]]}, "run_times": ["r²SCAN and HSE06 on the channel's crystal in our DFT code (4 atoms): 11 s on 16 vCPUs (Intel Xeon).", "melt, quench and vibrations of the glass with PET-MAD, 6 runs (103 atoms): 2,058 to 2,235 s each on 4 vCPUs (AMD EPYC).", "r²SCAN relaxation of the glass in our DFT code, 6 runs (103 atoms): 117 to 565 s each on 16 vCPUs (AMD EPYC, Intel Xeon).", "levels of the glass in our DFT code, once with HSE06 and twice with dielectric-dependent PBE0, 6 runs (103 atoms): 446 to 1,844 s each on 16 vCPUs (AMD EPYC, Intel Xeon).", "melt and quench of the insulator on the channel with PET-MAD, 10 runs (286 atoms): 1,303 to 2,314 s each on 16 vCPUs (AMD EPYC).", "r²SCAN relaxation of the stack in our DFT code, 10 runs (376 atoms): 416 to 977 s each on 16 vCPUs (AMD EPYC)."]}